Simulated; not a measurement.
{"film": "amorphous HfSiO₄", "guest": "Al", "method": "Plane-wave PAW DFT in our DFT code, at Γ, in fixed periodic cells with one added atom of the guest. Many starts were proposed by a learned potential, and r²SCAN found every structure here, with a cutoff of 330 eV, coarse grids and a held total spin. Energies are single points at those structures, with a free spin and the program's search for lower electronic states, in r²SCAN, r²SCAN+rVV10 and PBEsol at 570 eV, and in HSE06 and DD-PBE0 at 510 eV. (The cutoffs are smooth, and the program's warnings quote their upper ends, 10% higher.) Another method may prefer another site, spin or path than r²SCAN's. DD-PBE0 is PBE0 with 1/ε∞ of exact exchange, here 0.33. A full shell with a wide gap was tested for a magnetic state only in r²SCAN. There is no spin–orbit coupling, and no thermal or zero-point term. A cell's highest filled and lowest empty Kohn–Sham levels are given where they lie at the guest, shifted for its images, which can put them outside the gap.", "cells": "The film is modelled by 6 periodic cells, with no surface, which were chosen from 8 for a low energy, a wide gap and few dangling bonds. First the learned potential PET-MAD-S 1.6 quenched them from the melt at a median rate of about 70 K/ps, with springs to keep hot anions from pairing. r²SCAN, in an earlier build of our DFT code, then aged each by keeping whichever of over 100 local disturbances lowered it, and r²SCAN+rVV10 relaxed it to zero stress. This record uses 3 of them.", "check_against_measurements": "We found no measured energy of solution or charge level to check these against. Ten ions' bonds in silica, two silicate glasses and As₂Se₃ were a mean of 3.7% from those in X-ray absorption, and mostly too long, which missed our mark of 3%. The measured ions have compensating charges nearby, which these lack, and six are in a glass of another composition.", "known_errors": "Cells scatter by a median 0.14 eV, and in 10 trials another seed's first search moved the stablest energy by a mean of 0.15 eV (each about 6% of a typical one), and at worst by 0.65 eV. In cells four times as large, 9 energies at charge +1 moved by a mean of 0.02 eV (about 1%), 16 at +2 by 0.10 eV (2%), and 10 at higher charges by 0.25 eV (5%), and at worst by 0.53 eV. About a tenth of charged sites have a potential that is centred away from the guest, and can be further off. VASP's r²SCAN, at the same structures, differed from 21 energies of solution by a mean of 0.04 eV (1.5%). A search twice as hard found a site over 0.1 eV lower for 16 of 81 charges, and ended that much higher for 3. Real films have rarer and deeper sites, and other defects, than a few small cells do, and their density may differ.", "film_alone": {"atoms_in_a_cell": {"Hf": 18, "O": 72, "Si": 18}, "density_g_per_cm3": 5.52, "r²SCAN_permittivity_at_Γ_as_a_median_of_three_cells": {"static": 8.7, "optical": 3.03}, "gap_at_Γ_eV": {"r²SCAN": 4.81, "r²SCAN+rVV10": 4.77, "PBEsol": 4.25, "HSE06": 5.96, "DD-PBE0": 7.52}}, "definitions": "An energy of solution is that of moving one atom from its own crystal (fcc Al, relaxed in each semilocal method on a dense mesh), or from the vacuum, to the lowest site found in a cell. Any electrons go to or from the middle of that method's gap. A real contact sets another Fermi level, and each eV higher adds the charge × 1 eV, so a negative energy needn't mean that the metal dissolves. A charge is the whole cell's, and needn't be the guest's oxidation state. Its images are corrected by Kumagai and Oba's scheme. Charges from 0 to +3 were tried. A learned potential relaxed over 100 starts in a cell, in its voids and its bonds, and at each charge r²SCAN relaxed the lowest few and some others. In cell 1 r²SCAN also started from low sites found there for Ta, Ir and Ti. In cell 2 r²SCAN also started from low sites found there for Au, Fe and Nb. In cell 3 r²SCAN also started from low sites found there for Ge, Ta and Cu. The guest replaces no atom, so a slow reaction with the film could end lower. A charge has values only if r²SCAN leaves no loose electron, hole or spin in the film in at least half of the cells, though the film's own bonds may take up or give a pair of electrons. A level under 0 or over the gap lies in a band. Two of the film's atoms count as bonded up to 0.33 Å over their covalent radii's sum, unless both are Si, Ge, B or P and they share two or more N, O or C neighbours. A bond is listed as broken or made only if their distance also changes by over 0.5 Å, and a metal's contacts with metals, Si or Ge aren't listed.", "stablest_charge_at_mid-gap": {"r²SCAN": "+3", "r²SCAN+rVV10": "+3", "PBEsol": "+3", "HSE06": "+3", "DD-PBE0": "+3"}, "its_mean_energy_of_solution_eV": {"from_its_crystal": {"r²SCAN": -2.47, "r²SCAN+rVV10": -2.62, "PBEsol": -2.21}, "from_the_free_atom": {"r²SCAN": -6.06, "r²SCAN+rVV10": -6.36, "PBEsol": -6.02, "HSE06": -6.48, "DD-PBE0": -6.93}}, "references'_moments_μB": {"the_free_atom": 1.0}, "mean_charge_levels_over_the_valence_edge_eV": {"r²SCAN": {"+3/+1": 3.31}, "r²SCAN+rVV10": {"+3/+1": 3.28}, "PBEsol": {"+3/+1": 2.91}, "HSE06": {"+3/+1": 4.17}, "DD-PBE0": {"+3/+1": 5.11}}, "methods_agree_on": {"the_stablest_charge": true, "the_sign_from_its_crystal": true, "the_sign_from_the_free_atom": true}, "by_charge": {"+1": {"mean_from_its_crystal_eV": {"r²SCAN": -0.67, "r²SCAN+rVV10": -0.83, "PBEsol": -0.62}, "mean_from_the_free_atom_eV": {"r²SCAN": -4.25, "r²SCAN+rVV10": -4.57, "PBEsol": -4.43, "HSE06": -4.1, "DD-PBE0": -4.23}, "r²SCAN_lowest_sites": {"cell 1": {"from_its_crystal_eV": -1.05, "charge_correction_in_that_eV": 0.21, "film's_bonds_changed": {"broken": {"Hf–O": 9, "Si–O": 2}, "made": {"Hf–O": 14, "Si–Si": 1}}, "neighbours_Å": "O 1.80, O 1.82, O 1.84, O 1.85, O 1.96", "cell's_moment_μB": 0, "atoms_within_3.6_Å_of_the_guest_xyz": "O 0.60 1.56 -0.66; O -1.43 -0.92 0.64; O 1.40 -1.01 0.62; O -0.18 -0.43 -1.79; O 0.07 0.92 1.73; Si -1.47 -2.55 0.22; Hf 1.14 2.64 0.93; Si 1.57 -2.64 0.29; Hf 1.46 1.01 -2.56; Hf 1.68 -0.30 2.63; Hf -1.83 0.13 2.54; Si -1.14 -1.60 -2.47; O 0.03 -3.15 0.30; O -0.20 -1.29 3.08; O -1.92 -2.47 -1.33; O 2.61 1.51 1.72; O 3.19 0.71 -1.50"}, "cell 2": {"from_its_crystal_eV": -0.11, "charge_correction_in_that_eV": 0.21, "film's_bonds_changed": {"broken": {"Hf–O": 1, "Si–O": 1}, "made": {"Hf–O": 2}}, "neighbours_Å": "O 1.75, O 1.78, O 1.83, O 1.91", "guest's_Bader_charge_e": 2.58, "cell's_moment_μB": 0, "atoms_within_3.6_Å_of_the_guest_xyz": "O 1.57 0.23 0.74; O -0.08 1.15 -1.35; O -1.17 0.46 1.32; O -1.21 -1.47 -0.23; O 0.92 -2.49 -0.77; Hf -2.92 -0.59 0.62; Si -0.55 -3.01 -0.25; Si -1.02 1.30 2.75; O -3.01 0.97 -0.59; Hf 2.78 1.74 0.00; Hf -1.95 2.52 -1.45; O 1.55 3.12 0.49"}, "cell 3": {"from_its_crystal_eV": -0.84, "charge_correction_in_that_eV": 0.24, "film's_bonds_changed": {"broken": {"Hf–O": 3}, "made": {"Hf–O": 1}}, "neighbours_Å": "O 1.74, O 1.77, O 1.81, O 1.82", "guest's_Bader_charge_e": 2.59, "cell's_moment_μB": 0, "atoms_within_3.6_Å_of_the_guest_xyz": "O -1.49 0.79 -0.40; O 1.02 -0.22 -1.44; O 0.77 0.88 1.38; O -0.66 -1.57 0.63; Si -2.03 -1.39 1.57; Si 2.65 -0.43 -1.62; Si 1.70 0.60 2.75; Si -2.37 2.36 0.17; O -1.80 -0.42 2.82; O -0.98 3.23 0.22; Hf -0.02 2.97 1.87; Hf -2.79 0.67 -2.07; O -3.35 -0.86 0.81; O 3.42 0.66 -0.74; O -2.40 1.88 1.84; O -2.77 -1.30 -1.87"}}}, "+3": {"mean_from_its_crystal_eV": {"r²SCAN": -2.47, "r²SCAN+rVV10": -2.62, "PBEsol": -2.21}, "mean_from_the_free_atom_eV": {"r²SCAN": -6.06, "r²SCAN+rVV10": -6.36, "PBEsol": -6.02, "HSE06": -6.48, "DD-PBE0": -6.93}, "r²SCAN_lowest_sites": {"cell 1": {"from_its_crystal_eV": -3.05, "charge_correction_in_that_eV": 1.24, "film's_bonds_changed": {"broken": {"Hf–O": 4}, "made": {"Hf–O": 5}}, "neighbours_Å": "O 1.75, O 1.79, O 1.80, O 1.96, O 2.04", "guest's_Bader_charge_e": 2.59, "cell's_moment_μB": 0, "atoms_within_3.6_Å_of_the_guest_xyz": "O 0.58 1.55 -0.60; O 1.49 -0.94 0.33; O -1.28 -0.96 0.81; O -0.25 -0.44 -1.89; O 0.34 0.85 1.83; Si -1.38 -2.53 0.24; Hf 1.24 1.05 -2.52; Si 1.61 -2.56 -0.04; Hf 1.23 2.56 1.16; O 0.12 -3.14 0.22; Hf -1.35 0.08 2.86; Hf 2.17 -0.47 2.34; Si -1.32 -1.60 -2.50; O -1.96 -2.39 -1.25; O 2.96 1.33 1.42; O 0.27 -1.17 3.36"}, "cell 2": {"from_its_crystal_eV": -2.68, "charge_correction_in_that_eV": 1.11, "film's_bonds_changed": {"broken": {"Hf–O": 6, "Si–O": 4}, "made": {"Hf–O": 7, "Si–O": 4}}, "neighbours_Å": "O 1.74, O 1.76, O 1.80, O 1.82", "guest's_Bader_charge_e": 2.59, "cell's_moment_μB": 0, "atoms_within_3.6_Å_of_the_guest_xyz": "O 0.10 -1.46 -0.95; O 1.53 0.34 0.81; O -0.49 1.40 -1.01; O -1.22 -0.06 1.34; Si -1.19 1.20 2.43; O -0.57 2.45 1.67; Si 0.97 -2.71 -1.39; O -2.30 -2.24 0.14; O 2.19 1.84 -1.73; Hf 3.13 1.19 -0.08; Hf 0.42 2.20 -2.67; Hf -3.26 -0.75 1.02; O -3.35 0.98 -0.04; Hf -2.34 2.51 -0.85"}, "cell 3": {"from_its_crystal_eV": -1.69, "charge_correction_in_that_eV": 1.76, "film's_bonds_changed": {"made": {"Hf–O": 1}}, "neighbours_Å": "O 1.81, O 1.86, O 1.90, O 1.93, O 2.13", "guest's_Bader_charge_e": 2.6, "cell's_moment_μB": 0, "atoms_within_3.6_Å_of_the_guest_xyz": "O 0.73 -1.18 -1.17; O -1.62 -0.89 -0.23; O 0.86 1.52 0.76; O -0.41 1.28 -1.38; O 0.34 -1.38 1.59; Hf -0.91 -2.37 -1.73; Si -3.14 -0.42 0.18; Hf 0.12 0.47 -3.16; Si 2.49 1.68 1.14; Hf -0.02 3.18 -0.52; O 2.06 0.70 -2.46; O -3.04 0.96 1.00; O 3.00 0.20 1.55; Si 1.40 -2.65 1.74"}}}}, "charges_with_no_value": {"0": "In r²SCAN an electron lies in the film, away from the guest, in most or all of the cells.", "+2": "In r²SCAN an electron lies in the film, away from the guest, in most or all of the cells."}, "run_times": ["the guest's starting places, by geometry alone, 3 runs: 5 to 11 s each on 4 vCPUs (AMD EPYC).", "relaxations with a learned potential, and not DFT, 24 runs (109 atoms): 3 to 18 s each on one shared H100.", "relaxations at each charge, in r²SCAN at the searches' cutoff, in our DFT code, 3 runs (109 atoms): 453 to 1,443 s each on 16 vCPUs (AMD EPYC, AMD EPYC 9R45, Intel Xeon).", "relaxations at each charge, in r²SCAN at the searches' cutoff, in our DFT code, 9 runs (109 atoms): 111 to 603 s each on 4 vCPUs (AMD EPYC, AMD EPYC 9755).", "single points in r²SCAN, then r²SCAN+rVV10, then PBEsol, with the search for lower states, in our DFT code, 9 runs (108 to 109 atoms): 156 to 390 s each on 8 vCPUs (AMD EPYC, Intel Xeon).", "single points in HSE06, then DD-PBE0, with the search for lower states, in our DFT code, 3 runs (108 atoms): 18 to 23 s each on one H200.", "relaxations of the film with the guest taken out, in r²SCAN at the searches' cutoff, in our DFT code, 3 runs (108 atoms): 295 to 498 s each on 4 vCPUs (AMD EPYC, AMD EPYC 9755).", "single points in r²SCAN, with the search for lower states, in our DFT code, 2 runs (108 atoms): 78 to 254 s each on 8 vCPUs (AMD EPYC, Intel Xeon).", "single points in HSE06, then DD-PBE0, with the search for lower states, in our DFT code, 6 runs (109 atoms): 18 to 25 s each on one H100.", "the free atom in r²SCAN, in our DFT code (1 atoms): 227 s on 8 vCPUs (AMD EPYC).", "the free atom in r²SCAN+rVV10, in our DFT code (1 atoms): 298 s on 8 vCPUs (AMD EPYC).", "the free atom in PBEsol, in our DFT code (1 atoms): 52 s on 8 vCPUs (AMD EPYC).", "the free atom in HSE06, in our DFT code (1 atoms): 107 s on 8 vCPUs (AMD EPYC).", "the free atom in DD-PBE0, in our DFT code (1 atoms): 311 s on 8 vCPUs (AMD EPYC).", "the guest's own crystal, relaxed in r²SCAN, in our DFT code (1 atoms): 9 s on 8 vCPUs (AMD EPYC).", "the guest's own crystal, relaxed in r²SCAN+rVV10, in our DFT code (1 atoms): 8 s on 8 vCPUs (AMD EPYC).", "the guest's own crystal, relaxed in PBEsol, in our DFT code (1 atoms): 6 s on 8 vCPUs (AMD EPYC)."]}